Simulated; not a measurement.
{"fragment": "cyclo[C(CC)CHCHCHCHCH]", "formula": "C8H5", "face": "Mo(111)", "about": "Part of a network of reactions for the thermal atomic layer deposition of Mo on itself. The slab was cut from the crystal at rev-vdW-DF2's lattice (a = 3.149 Å), and is 9.7 Å thick, with its lowest 50% of atoms held. In rev-vdW-DF2 its surface energy is 8% above that of the lowest face that was tried, (110). In rev-vdW-DF2's tests of this slab with Cl, CO and an adatom, a finer k-mesh than the energies' moved an energy of adsorption by up to 0.03 eV (1.5%), a wider cell (where the site was the same) by 0.010 eV (0.6%), and more held layers by 0.06 eV (3.7%), where the percentages are of those energies' mean size.", "method": "Plane-wave PAW DFT. rev-vdW-DF2 made the structures and vibrations, from starts that learned potentials proposed, and r²SCAN+rVV10, optB88-vdW and RPBE are single points on those structures. optB88-vdW is close kin to rev-vdW-DF2, so their agreement shows little, and RPBE has no dispersion, so it binds large fragments too weakly. A star marks what is adsorbed. Each fragment is alone in its cell on a clean face, where a film that grows is crowded and rough. Energies are electronic, with no zero-point energy unless they say so. The slab is Mo84, with its lowest 42 atoms held, in a cell of 1.20 nm² by 25 Å, with a dipole correction. Its k-mesh is 2×2 shifted for structures and 3×3 shifted for energies, which are extrapolated from a Gaussian smearing of 0.2 eV. Each energy had a search for lower electronic states. rev-vdW-DF2's also tested for a magnet, and the other methods have spin only where it found one. Free molecules and solids were relaxed in rev-vdW-DF2 too, in cells and meshes of their own, and each method has one cutoff for them and the slab. Atoms count as bonded within 1.22 times the sum of their covalent radii plus 0.1 Å, and hollows of different stacking aren't told apart. Wavenumbers are with the slab held still, so by the reduced mass the stretch of a bond to one of its atoms is too low, by up to about half where that atom is much the lighter.", "search": "The learned potential PET-MAD relaxed 112 starts, which were made by docking it at random sites. It then tried 96 changes to the lowest. Another learned potential relaxed 144 more starts. DFT relaxed 4 of the proposed structures.", "known_errors": ["Against 9 binding energies of H, O and small molecules on Ru, Rh and Ir, derived from measurements, the mean absolute error was 0.33 eV (29% of the mean size) in rev-vdW-DF2, 0.49 (43%) in r²SCAN+rVV10, 0.33 (29%) in optB88-vdW and 0.29 (25%) in RPBE. In rev-vdW-DF2, all of them were too strong. RPBE's error is mostly that of NH₃ and two alkanes, which it binds too weakly or not at all. In rev-vdW-DF2, 7 differences between them of over 0.2 eV (0.61 on average) were 25% off, and 100% had the right sign. So rev-vdW-DF2 missed our pass mark (0.2 eV and 25%, with differences under 50% off and 85% right in sign). Trends between faces are barely tested. No measured case had a halogen, a precursor or a large ligand, or was on Mo or a compound.", "A random 75 early fragments were searched again, about three times as hard and from another seed. In rev-vdW-DF2 that found a state over 0.1 eV lower (3% of a mean formation energy) in 6 of them, by at most 0.8 eV. The larger ones among them had had about 50 to 65 starts on PET-MAD, where later ones have 112."], "first_starts_that_became_something_else_on_PET-MAD": {"cyclo[C(CC)CCHCHCHCH]* + H*": 4, "cyclo[C(CC)CHCHCCHCH]* + H*": 3, "cyclo[C(CC)CHCCHCHCH]* + H*": 2, "CHCHCHCHCHCCC*": 2, "others": 3}, "formation_energy_eV": {"reaction": "8 CH4(g) → cyclo[C(CC)CHCHCHCHCH]* + 13.5 H2(g)", "rev-vdW-DF2": 6.71, "r²SCAN+rVV10": 7.67, "optB88-vdW": 6.87, "RPBE": 9.48, "range": "2.77 eV, 36% of their mean size (0.96 eV without RPBE)", "signs": "agree"}, "in_rev-vdW-DF2": {"bonded": "C to 4 Mo; C to 3 Mo; C to 1 Mo (×6)", "bonds_to_the_slab_Å": {"C1–Mo(s)": [2.12, 2.2, 2.24, 2.29], "C2–Mo(s)": [2.14, 2.51, 2.54], "C3–Mo(s)": [2.22], "C4–Mo(s)": [2.35], "C6–Mo(s)": [2.41], "C8–Mo(s)": [2.4], "C10–Mo(s)": [2.4], "C12–Mo(s)": [2.32]}, "own_bonds_Å": {"C1–C2": 1.41, "C2–C3": 1.46, "C3–C4": 1.44, "C4–C6": 1.42, "C6–C8": 1.41, "C8–C10": 1.42, "C3–C12": 1.44, "C10–C12": 1.41}, "bader_charge_e": -1.81, "bader_charges_e": {"C1": -0.88, "C2": -0.47, "C3": -0.09, "C4": -0.14, "C6": -0.09, "C8": -0.11, "C10": -0.09, "C12": -0.14}, "work_function_eV": {"clean": 4.27, "with_it": 3.9}, "d_band_centre_of_the_bonded_atoms_when_clean_eV": -0.16, "largest_move_of_a_slab_atom_Å": 0.29, "wavenumbers_cm-1": "94 160 169 226 256 282 328 381 406 439 500 544 587 623 629 744 763 796 817 853 884 961 973 1017 1082 1106 1117 1234 1303 1354 1387 1399 1446 1466 3000 3003 3062 3072 3085", "poses_and_their_eV_above_it_on_the_structures_mesh": [["C to 4 Mo; C to 3 Mo; C to 1 Mo (×6)", 0.0], ["C to 4 Mo (×2); C to 1 Mo (×2); C to 2 Mo (×2); H to 1 Mo", 0.01], ["C to 4 Mo; C to 3 Mo; C to 1 Mo (×3); C to 2 Mo (×2)", 0.04], ["C to 4 Mo; C to 3 Mo; C to 2 Mo (×2); C to 1 Mo (×2)", 0.27]], "structure_Å": "C1 0.00 0.00 0.53; C2 1.20 0.61 0.96; C3 2.21 0.01 1.82; C4 2.24 -1.41 2.03; H5 1.31 -1.99 1.98; C6 3.47 -2.06 2.26; H7 3.50 -3.15 2.33; C8 4.68 -1.33 2.34; H9 5.62 -1.84 2.49; C10 4.64 0.09 2.28; H11 5.56 0.67 2.39; C12 3.42 0.76 2.05; H13 3.37 1.85 2.01; Mo(s) 1.08 -0.19 -1.42; Mo(s) -1.68 0.36 -0.71; Mo(s) 0.14 2.23 0.05; Mo(s) -0.66 -2.04 0.03; Mo(s) 2.73 1.83 -0.66; Mo(s) 3.62 -0.71 0.27"}, "run_times": ["a search for a fragment's poses with the learned potential PET-MAD (97 atoms): 821 s on 16 vCPUs (Intel Xeon).", "relaxations with a learned potential, and not DFT (97 atoms): 29 s on one shared H100.", "rev-vdW-DF2 relaxation of a slab, 5 runs (84 to 97 atoms): 71 to 227 s each on 16 vCPUs (AMD EPYC, Intel Xeon).", "rev-vdW-DF2 single point on a slab, with a search for lower electronic states, 4 runs (84 to 97 atoms): 55 to 1,316 s each on 16 vCPUs (AMD EPYC, Intel Xeon).", "r²SCAN+rVV10 single point on a slab, with a search for lower electronic states, 2 runs (84 to 97 atoms): 183 to 635 s each on 16 vCPUs (AMD EPYC, Intel Xeon).", "optB88-vdW single point on a slab, with a search for lower electronic states, 2 runs (84 to 97 atoms): 74 to 81 s each on 16 vCPUs (AMD EPYC, Intel Xeon).", "RPBE single point on a slab, with a search for lower electronic states, 2 runs (84 to 97 atoms): 61 to 168 s each on 16 vCPUs (AMD EPYC, Intel Xeon).", "rev-vdW-DF2 force constants of an adsorbate by finite differences in the DFT code, 3 runs (97 atoms): 540 to 1,818 s each on 16 vCPUs (AMD EPYC, Intel Xeon)."]}